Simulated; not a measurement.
{"formula": "Ni3Se2", "space_group": "R32", "property": "surface energy and work function", "of": {"face": "(1 1 -2 0)", "terminations": ["half a plane of Ni, with 2 Se at 1.48 Å beneath it as cut", "half a plane of Ni, with 2 Ni at 0.77 Å beneath it as cut"]}, "method": {"name": "r²SCAN on a slab", "program": "dft", "known_error": "In our r²SCAN tests, work functions were 0.2 eV too low on average and up to 0.7 (37 faces of 16 crystals), and five elements' mean surface energies within 21% of measurement; compounds' are untested."}, "notes": ["The slab has no spin, so any moment that Ni would take up at the face is left out.", "The surface stress is rough: in our test on one face of a metal, it went from 0.8 to 1.9 N/m with the mesh and the thickness.", "The cut leaves half of one plane on each side, and a face that ends in a whole plane can have very different values.", "The cut breaks 16.1 Ni–Se (2.36 to 2.37 Å) and 8.0 Ni–Ni (2.56 Å) bonds per nm², for the two new faces together.", "The slab's two sides differ, so its energy and stress are their means, and any pair of numbers is in the order of the terminations.", "The slab is bare and stoichiometric. A learned potential (PET-OMat) chose its cut and starting positions, from which r²SCAN relaxed it, with its middle held. A reconstruction may have been missed, and no other thickness was tried."], "caution": "Some of these results are doubtful; see the notes after them.", "structure": {"cell": {"a": 5.978, "c": 7.202}, "sites": [["Ni", "9d", 0.2473, 0, 0], ["Se", "6c", 0, 0, 0.2575]], "relaxed_in": "r²SCAN", "starting_structure": "a measured one from the Crystallography Open Database", "slab": {"atoms": 50, "thickness_A": 14.9, "surface_cell": {"a": 4.2, "b": 11.83, "gamma": 90.9}}}, "values": {"mean_surface_energy_J_per_m2": 1.11, "work_function_eV": [4.37, 4.6], "mean_tensile_surface_stress_averaged_over_directions_N_per_m": -0.1, "outer_atoms_move_out_from_slab_middle_A": [{"Ni": -0.18}, {"Ni": -1.41}]}, "ground_state": {"method": "r²SCAN", "program": "dft", "energy_above_hull_meV_per_atom": 0, "magnetic_order": "none"}, "notes_on_the_results": {"notes": ["Relaxing forms new Ni–Ni bonds of 2.60 Å in place of severed ones.", "It moves Ni atoms by up to 1.4 Å, so the values are of a face that has rearranged, and may no longer end as it was cut.", "Another cut of this face gives 1.08 J/m², as the mean of its two sides."]}, "run_times": {"this_property": ["The learned potential PET-OMat, first guess at the structure, which DFT may not use (5 atoms): 8 s on 4 vCPUs (Intel Xeon).", "The learned potential PET-OMat, screening and relaxations of candidate slabs, 3 runs (at most 112 atoms): from 24 s (1 face) to 2.8 min (12 faces) on 16 vCPUs, summing to 4.3 min.", "r²SCAN relaxation in a fixed cell, 4 runs (cell with vacuum): from 32 s (20 atoms, 81 k-points, 4 steps) to 3.0 min (50 atoms, 36 k-points, 5 steps) on 16 vCPUs (AMD EPYC), summing to 7.3 min.", "r²SCAN single point, 6 runs: from 46 s (20 atoms, 169 k-points, cell with vacuum) to 3.5 min (50 atoms, 65 k-points, cell with vacuum) on 16 vCPUs (AMD EPYC), summing to 11 min.", "r²SCAN single point, 2 runs (5 atoms): 82 s (2,704 k-points) and 1.9 min (2,860 k-points) on 4 vCPUs (AMD EPYC).", "Together these used 6.3 vCPU-hours.", "These runs were for 4 cuts of its faces together."]}}